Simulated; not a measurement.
{"formula": "HfCoRhPt", "space_group": "Pmmm", "property": "relaxed structure and formation energy", "method": {"name": "r²SCAN", "program": "dft", "known_error": "On magnetic metals in our tests, it missed measured formation enthalpies by 0.08 eV per atom and volumes by 2% on average. Its competing phases and elements may have used any of our builds. Put on one zero, their energies agreed within 0.13 meV per atom in nine of ten, but about one magnetic run in fifty ended in another state."}, "notes": ["A learned potential took the relaxation's first steps, and DFT finished it. No distortion of lower symmetry was looked for, except any that an order of spins or orbitals brings, so the crystal may be unstable against one.", "The values with spin–orbit coupling rest on a further run, with no atom moved and the spins started along c. All the others leave it out.", "The hull is built from a list of measured and predicted phases of these elements, in the same method. Most of those were relaxed by a learned potential and then loosely by DFT, which in a few left the potential's cell as it was.", "In our tests the cohesive energies of 22 transition metals missed by 0.4 eV per atom on average, and a compound carries its elements' errors in proportion.", "The states at the Fermi level are averaged over about 0.1 eV.", "Our list of phases has no other structure of this formula, so none was compared.", "r²SCAN puts the magnetic metals Cr, Fe and Co too low in energy beside many of their compounds, so one that has been made can seem unstable, most of all where that element is among its competing phases. In our tests, the formation energies of CoSb, Co₂P, Zr₂Co, HfCo₂, FeGe, FeSi and Cr₃Si lay about 0.1 to 0.2 eV per atom above measured ones, but those of Pt's alloys with Cr or Fe (CrPt₃, FePt, FePt₃ and Fe₃Pt) lay about as far below.", "r²SCAN can give a metal moments that are too large, or that the real one lacks, and can choose the wrong order."], "structure": {"cell": {"a": 3.798, "b": 3.969, "c": 3.959}, "sites": [["Hf", "1a", 0, 0, 0], ["Co", "1g", 0, 0.5, 0.5], ["Rh", "1f", 0.5, 0.5, 0], ["Pt", "1d", 0.5, 0, 0.5]], "relaxed_in": "r²SCAN", "before_relaxation": {"source": "a calculated one from the Alexandria database", "space_group": "Pmmm", "cell": {"a": 3.84, "b": 3.903, "c": 4.013}, "sites": [["Hf", "1a", 0, 0, 0], ["Co", "1g", 0, 0.5, 0.5], ["Rh", "1f", 0.5, 0.5, 0], ["Pt", "1d", 0.5, 0, 0.5]]}}, "values": {"formation_energy_eV_per_atom": -0.772, "energy_above_hull_meV_per_atom": 20, "cohesive_energy_eV_per_atom": 6.32, "band_gap_eV": 0.0, "states_at_fermi_level_per_eV_per_atom": 0.38, "unenhanced_sommerfeld_coefficient_mJ_per_K2_per_mol_of_atoms": 0.89, "density_g_per_cm3": 14.9, "volume_Å3_per_atom": 14.92, "magnetic_order": "ferromagnetic", "kind_of_order_is_decided_in_this_method": true, "net_moment_μB_per_formula_unit": 1.71, "formation_energy_with_spin_orbit_eV_per_atom": -0.768, "band_gap_with_spin_orbit_eV": 0.0, "states_at_fermi_level_with_spin_orbit_per_eV_per_atom": 0.39, "dimensions_of_bonding": 3, "is_polar": false, "nearest_neighbours_Å": {"Co–Rh": 2.74, "Hf–Pt": 2.74}, "neighbours": {"Hf": "4 Pt at 2.74 Å, 4 Rh at 2.75 Å and 4 Co at 2.80 Å [cuboctahedron]", "Co": "4 Rh at 2.74 Å, 4 Pt at 2.75 Å and 4 Hf at 2.80 Å [cuboctahedron]", "Rh": "4 Co at 2.74 Å, 4 Hf at 2.75 Å and 4 Pt at 2.80 Å [cuboctahedron]", "Pt": "4 Hf at 2.74 Å, 4 Co at 2.75 Å and 4 Rh at 2.80 Å [cuboctahedron]"}, "shortest_distances_of_other_pairs_Å": {"Hf–Hf": 3.8, "Co–Co": 3.8, "Rh–Rh": 3.8, "Pt–Pt": 3.8}, "lowest_mixture_of_other_formulas": [{"formula": "HfRhPt2", "space_group": "P4/mmm", "share_of_atoms": 0.375, "formation_energy_eV_per_atom": -1.076, "structure_is_from": "OQMD"}, {"formula": "Hf3Rh5", "space_group": "Pbam", "share_of_atoms": 0.25, "formation_energy_eV_per_atom": -0.945, "structure_is_from": "the Materials Project"}, {"formula": "Co", "share_of_atoms": 0.25}, {"formula": "HfPt", "space_group": "Cmcm", "share_of_atoms": 0.125, "formation_energy_eV_per_atom": -1.221, "structure_is_from": "the Materials Project"}], "energy_above_that_mixture_meV_per_atom": 20}, "notes_on_the_results": {"notes": ["The formation energy is relative to hcp Hf, ferromagnetic fcc Co (lower in r²SCAN than its usual form), fcc Rh and fcc Pt."]}, "run_times": {"relaxation_and_ground_state": ["The learned potential PET-OMat, first guess at the structure, which DFT may not use (4 atoms): 10 s on 4 vCPUs (AMD EPYC).", "r²SCAN single point, 16 runs: from 10 s (4 atoms, 150 k-points, spin-polarised) to 31 s (8 atoms, 392 k-points, spin-polarised, light settings) on 4 vCPUs, summing to 5.3 min.", "r²SCAN single point, 3 runs (spin-polarised): from 20 s (16 atoms, 180 k-points, light settings) to 89 s (16 atoms, 864 k-points) on 16 vCPUs (AMD EPYC), summing to 2.4 min.", "r²SCAN relaxation, 7 runs (spin-polarised): from 15 s (8 atoms, 320 k-points, 5 steps) to 2.5 min (16 atoms, 864 k-points, 4 steps) on 16 vCPUs, summing to 5.8 min.", "r²SCAN single point with band energies (4 atoms, 3,456 k-points, bands at 576 k-points, spin-polarised): 28 s on 16 vCPUs (AMD EPYC).", "r²SCAN single point with density of states (4 atoms, 2,304 k-points, spin-polarised): 19 s on 16 vCPUs (AMD EPYC).", "r²SCAN+SOC single point with density of states (4 atoms, 2,304 k-points): 48 s on 16 vCPUs (AMD EPYC).", "Together these used 3.0 vCPU-hours."]}}